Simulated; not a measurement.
{"formula": "TlCu(CO3)(OH)", "space_group": "P6_3/m", "property": "magnetic ground state among collinear orders", "method": {"name": "r²SCAN+U+rVV10 (U = 3 eV on Cu)", "program": "dft", "known_error": "It can choose the wrong order, or give one to a crystal that really has none, and on three antiferromagnets of divalent Cu in our tests, r²SCAN with a U made the strongest coupling 1.3 to 1.9 times the measured one. Its competing phases and elements may have used any of our builds. Put on one zero, their energies agreed within 0.13 meV per atom in nine of ten, but about one magnetic run in fifty ended in another state."}, "notes": ["The moments are spins alone, and a site's is that within a sphere whose radius is about 0.4 of its atom's shortest bond.", "A label such as O1 counts that element's sites, in the structure's order.", "The values with spin–orbit coupling rest on a further run, with no atom moved and the spins started along c. All the others leave it out.", "In our tests on ten oxides and oxychlorides of divalent Cu, the gap in r²SCAN with a U missed measured ones by 0.4 eV on average, and was from 1.0 too narrow to 0.4 too wide.", "Where Cu is beyond divalent, the gap and the moments can be false: r²SCAN with a U gave both to LaCuO₃, whose films are paramagnetic metals (Wang et al., arXiv:2504.07369, 2025)."], "caution": "Some of these results are doubtful; see the notes after them.", "values": {"magnetic_order": "ferromagnetic", "kind_of_order_is_decided_in_this_method": false, "net_moment_μB_per_formula_unit": 1.0, "magnetisation_T": 0.12, "site_moments_μB": {"Cu": 0.73, "O1": 0.06, "O3": 0.05}, "with_spin_orbit": {"sizes_of_spin_moments_μB": {"Cu": 0.73}, "net_spin_moment_μB_per_formula_unit": 1.0}, "without_it_on_the_same_k_points": {"sizes_of_spin_moments_μB": {"Cu": 0.73}, "net_spin_moment_μB_per_formula_unit": 1.0}, "list_of_orders": [{"order": "parallel spins", "energy_meV_per_magnetic_atom": 0}, {"order": "spins opposed in none of the Cu–Cu pairs at 3.03 Å and 1/3 at 5.38 Å", "energy_meV_per_magnetic_atom": 0.2}, {"order": "spins opposed in none of the Cu–Cu pairs at 3.03 Å and 2/3 at 5.38 Å", "energy_meV_per_magnetic_atom": 0.4}, {"order": "spins opposed in 1/3 of the Cu–Cu pairs at 3.03 Å and 1/3 at 5.38 Å", "energy_meV_per_magnetic_atom": 1.4}, {"order": "spins opposed in all of the Cu–Cu pairs at 3.03 Å and 2/3 at 5.38 Å", "energy_meV_per_magnetic_atom": 3.8}]}, "structure": {"cell": {"a": 10.761, "c": 6.059}, "sites": [["Tl", "6h", 0.1318, 0.2791, 0.25], ["Cu", "6g", 0.5, 0, 0], ["H", "6h", 0.198, 0.6008, 0.25], ["C", "6h", 0.4304, 0.1973, 0.25], ["O", "6h", 0.1134, 0.5069, 0.25], ["O", "6h", 0.3928, 0.292, 0.25], ["O", "12i", 0.1481, 0.7006, 0.5643]], "relaxed_in": "r²SCAN+U+rVV10 (U = 3 eV on Cu)", "starting_structure": "a calculated one from the Materials Project"}, "ground_state": {"method": "r²SCAN+U+rVV10", "program": "dft", "energy_above_hull_meV_per_atom": 6}, "notes_on_the_results": {"notes": ["By their coarse meshes of k-points, the list's energies can be several meV off.", "The magnetic order is undecided, since the lowest states are too close to rank with confidence. One of them has opposed spins and no net moment, and the values are for another.", "This is the lowest state found from 14 collinear starts. The list's distances and energies, per Cu, are from rougher runs with fewer k-points, on the structure relaxed from parallel spins. With the full k-points, and relaxed only where that promised a gain, the best other state lies 0.2 meV per Cu higher. In the rougher runs, an opposed order at +2.0 meV per Cu has a gap in r²SCAN+U+rVV10 that is 0.15 eV wider than parallel spins'. The list leaves out further states, from +1.6 up.", "The electrons with a U may settle in several states, and this is the lowest that a search found in this cell."]}}